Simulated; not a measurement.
{"material": "A free film of rutile (P4₂/mnm) SnO2 with (100) faces, 6 layers of cations thick, in a 2×1 cell, at its crystal's own lattice, with 2 × (O replaced by 2 F) on each face of the cell", "series": ["A free film of rutile (P4₂/mnm) SnO2 with (100) faces, 6 layers of cations thick, in a 2×1 cell, at its crystal's own lattice, with both faces ended alike. What changes is the ending.", "A free film of rutile (P4₂/mnm) SnO2 with (100) faces, 6 layers of cations thick, in a 2×1 cell, at its crystal's own lattice, with n × (O replaced by 2 F) on each face of the cell. What changes is the number n."], "method": "Plane-wave PAW DFT in VASP 6.6.1, with static nuclei and a 600 eV cutoff, on a neutral periodic film of Sn12O20F8 with 14 Å of vacuum and a dipole correction. It was cut from the crystal's r²SCAN+rVV10 structure (indexed on a cell of 4.748, 4.748 and 3.201 Å at 90.0°, 90.0° and 90.0°), with a face of 6.401 × 4.748 Å at 90.0°. Energies are on a 2×3 k-mesh that is shifted off Γ. Levels are on a 3×4 one with Γ, which can miss a band's edge, and so are HSE06's energies, as differences from r²SCAN+rVV10's. One-shot HSE06 is HSE06's energy and levels on r²SCAN+rVV10's orbitals, without self-consistency. There is no vibrational energy, substrate or electrode. The learned potential PET-MAD, with an electrostatic term of ours, relaxed 519 arrangements of a face on 1 cut of the crystal, with the inside held, and then 12 whole films. With its steps, r²SCAN+rVV10 relaxed 1 structure. No larger cell was searched, and no other phase unless the film fell into it. Its cations were cut only as they can be in the face's smallest cell. Every atom was free, with no symmetry. The other functionals' values are single points on that structure and on its crystal's. By our own marks, a film keeps its phase if at most a twentieth of its middle layers' bonds break, as few are new, and as vectors they lie within 0.35 Å of the crystal's on average. A bond that moves by over 1.2 Å counts as broken.", "known_errors": ["We have no measured energy for this sort of ending.", "The crystals' ionisation energies in HSE06, one-shot or self-consistent, against 9 from photoemission on oxides and GaN: 7% off on average (our mark is 10%), and 3 are too large in size; the changes between them are 71% off (mark 50%), and 24 of 27 go the right way. This missed our marks.", "A search with twice the effort, from another seed, found a lower form, by over 0.02 J/m², in 3 of 34 films with an ending or moved ions that keep their phase. The largest gain was 0.09 J/m², or 8% of their mean surface energy.", "The records give the forms so found, but a film with no such start may have missed as much.", "In PBEsol, Quantum ESPRESSO's energies for each area differ from VASP's by 1.1% on average, in 82 of our bare films.", "On average over the 16 of our bare SnO2 films that had both, one-shot HSE06 differs from self-consistent HSE06 by 1.1% in the energy for each area, +0.05 eV (+0.6%) in the ionisation energy and +0.01 eV (+0.5%) in the gap."], "thickness_at_the_crystal's_density_nm": 1.42, "r²SCAN+rVV10_phase": "Of the 36 bonds that its middle has as cut, it has broken 0, and it has made 0 new. As vectors they lie 0.04 Å from the crystal's. The coordination there is 6.0. So it keeps its phase.", "energies": {"about": "The film's energy over that of its crystal and the gases, for the area of its two faces, so it's their mean. The cell takes up 8 HF and gives off 4 H2O, as free molecules at 0 K.", "surface_energy_J_per_m2": {"r²SCAN+rVV10": -0.179, "r²SCAN": -0.312, "PBEsol": -0.197, "LDA": -0.242, "one-shot HSE06": -0.219}, "the_compound's_usual_phase": "rutile (P4₂/mnm)", "the_film's_energy_over_that_phase's_crystal_and_the_gases_meV_per_cation": {"r²SCAN+rVV10": -56.5, "r²SCAN": -98.6, "PBEsol": -62.3, "LDA": -76.5, "one-shot HSE06": -69.4}, "coverage": "6.58 × (O replaced by 2 F) per nm²", "energy_of_the_change_from_the_bare_film_eV": {"for": "each (O replaced by 2 F)", "r²SCAN+rVV10": -1.765, "r²SCAN": -1.674, "PBEsol": -1.389, "LDA": -1.687, "one-shot HSE06": -1.483, "methods_agree_on_the_sign": "yes"}}, "r²SCAN+rVV10_stress": {"about": "The film's stress beyond its crystal's, as the mean of its two faces. It's positive where a face would shrink, and x is along the cell's first axis.", "surface_stress_N_per_m": {"xx": -1.21, "yy": 0.07, "xy": 0.0}}, "levels_eV": {"the_top's_vacuum_over_the_bottom's": {"r²SCAN+rVV10": 0.0, "r²SCAN": 0.0, "PBEsol": 0.0, "LDA": 0.0}, "about_the_edges": "Against the vacuum beside each face. The film's own edges are its last filled and first empty levels, wherever in the film they lie. The crystal's edges are those of the bulk, placed by the mean potential at the middle layers' cations, so they leave out surface states and confinement.", "the_film's_own_edges": {"r²SCAN+rVV10": {"top": {"ionisation_energy": 9.9, "electron_affinity": 7.66}, "bottom": {"ionisation_energy": 9.9, "electron_affinity": 7.66}, "gap": 2.24}, "one-shot HSE06": {"top": {"ionisation_energy": 10.78, "electron_affinity": 7.45}, "bottom": {"ionisation_energy": 10.78, "electron_affinity": 7.45}, "gap": 3.32}}, "the_crystal's_edges": {"r²SCAN+rVV10": {"top": {"ionisation_energy": 9.81, "electron_affinity": 8.03}, "bottom": {"ionisation_energy": 9.81, "electron_affinity": 8.03}, "gap": 1.78}, "one-shot HSE06": {"top": {"ionisation_energy": 10.68, "electron_affinity": 7.81}, "bottom": {"ionisation_energy": 10.68, "electron_affinity": 7.81}, "gap": 2.87}}, "change_in_the_crystal's_ionisation_energy_from_the_bare_film_as_the_faces'_mean": {"r²SCAN+rVV10": 1.45, "one-shot HSE06": 1.45, "methods_agree_on_the_sign": "yes"}}, "r²SCAN+rVV10_structure": {"about": "Coordinations are Hoppe's effective ones, with their weighted bond lengths. An anion's charge is Bader's, with its hydrogens'. A face's anions are those down to 1.2 Å under its outer layer of cations.", "space_group_within_0.05_A": "Pmn2_1", "its_cut_leaves_two_like_faces": true, "the_crystal": {"coordination": 6.0, "bond_A": 2.061, "bader_charge_e": 2.6, "anions": ["8 O on 3 cations at 2.06 Å, -1.30 e"]}, "layers_of_cations_from_the_top": {"coordination": [5.8, 6.0, 6.0, 6.0, 6.0, 5.8], "bond_A": [2.018, 2.059, 2.06, 2.06, 2.059, 2.018], "bader_charge_e": [2.68, 2.6, 2.6, 2.6, 2.6, 2.68]}, "spacings_between_them_A": [2.338, 2.37, 2.371, 2.37, 2.338], "their_changes_from_the_crystal's_percent": [-1.5, -0.2, -0.1, -0.2, -1.5], "each_face's_anions_and_any_foreign_ones_inside": {"top": ["2 F on 1 cation at 1.89 Å, -0.68 e", "2 F on 2 cations at 2.07 Å, -0.72 e", "2 O on 3 cations at 2.05 Å, -1.30 e"], "bottom": ["2 F on 1 cation at 1.89 Å, -0.68 e", "2 F on 2 cations at 2.07 Å, -0.72 e", "2 O on 3 cations at 2.05 Å, -1.30 e"]}, "cell_A": [[6.401, 0.0, 0.0], [0.0, 4.748, 0.0], [0.0, 0.0, 28.6]], "fractional_positions": {"F": "0.7468 0.7727 0.7559; 0.2468 0.7727 0.7559; 0.9968 0.2975 0.7357; 0.4968 0.2975 0.7357; 0.2467 0.7975 0.2643; 0.7467 0.7975 0.2643; 0.4967 0.2728 0.2441; 0.9967 0.2728 0.2441", "Sn": "0.2468 0.5103 0.7061; 0.7468 0.5103 0.7061; 0.9968 0.0064 0.6243; 0.4968 0.0064 0.6243; 0.2467 0.5075 0.5414; 0.7467 0.5075 0.5414; 0.9967 0.0075 0.4585; 0.4967 0.0075 0.4585; 0.2467 0.5064 0.3757; 0.7467 0.5064 0.3757; 0.9967 0.0103 0.2939; 0.4967 0.0103 0.2939", "O": "0.9968 0.6857 0.6720; 0.4968 0.6857 0.6720; 0.2468 0.1912 0.6582; 0.7468 0.1912 0.6582; 0.2467 0.8200 0.5910; 0.7467 0.8200 0.5910; 0.9967 0.3179 0.5746; 0.4967 0.3179 0.5746; 0.9967 0.6970 0.5085; 0.4967 0.6970 0.5085; 0.2467 0.1971 0.4915; 0.7467 0.1971 0.4915; 0.7467 0.8179 0.4254; 0.2467 0.8179 0.4254; 0.9967 0.3199 0.4090; 0.4967 0.3199 0.4090; 0.9967 0.6911 0.3418; 0.4967 0.6911 0.3418; 0.7467 0.1857 0.3279; 0.2467 0.1857 0.3279"}}, "run_times": ["a crystal's r²SCAN+rVV10 relaxation in VASP, with steps from PET-MAD (6 atoms): 398 s on 16 vCPUs (AMD EPYC).", "a search of the faces with the learned potential PET-MAD, 5 runs (18 to 40 atoms): 101 to 299 s each on 16 vCPUs (AMD EPYC, Intel Xeon).", "a film's r²SCAN+rVV10 relaxation in VASP, with steps from PET-MAD, 6 runs (18 to 40 atoms): 778 to 6,081 s each on 16 vCPUs (AMD EPYC, Intel Xeon).", "relaxations with the learned potential PET-MAD (40 atoms): 45 s on 8 vCPUs (Intel Xeon).", "a film's single points in VASP, in r²SCAN+rVV10, r²SCAN, PBEsol and the LDA, with Bader's charges by critic2, 2 runs (18 to 40 atoms): 473 to 1,610 s each on 16 vCPUs (AMD EPYC).", "a film's one-shot HSE06 single point in VASP, after one in r²SCAN+rVV10, 2 runs (18 to 40 atoms): 584 to 1,378 s each on 16 vCPUs (AMD EPYC).", "a crystal's single points in VASP, in r²SCAN+rVV10, r²SCAN, PBEsol and the LDA, with Bader's charges by critic2, 2 runs (6 to 12 atoms): 265 to 323 s each on 16 vCPUs (AMD EPYC, Intel Xeon).", "a crystal's one-shot HSE06 single point in VASP, after one in r²SCAN+rVV10, 3 runs (6 to 12 atoms): 343 to 631 s each on 16 vCPUs (AMD EPYC).", "a crystal's single points in VASP, in r²SCAN+rVV10, r²SCAN, PBEsol and the LDA, with Bader's charges by critic2 (6 atoms): 162 s on 8 vCPUs (AMD EPYC).", "a molecule's r²SCAN+rVV10 relaxation in VASP, and its single points in the other functionals, 2 runs (2 to 3 atoms): 457 to 496 s each on 16 vCPUs (AMD EPYC)."]}